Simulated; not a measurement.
{"formula": "BaUTe4", "space_group": "C2/m", "property": "a calculation that gave no result", "of": {"calculation": "harmonic phonons", "settings": {"functional": "r2SCAN", "listed": true}}, "method": {"name": "harmonic phonons, for the crystal as relaxed in r²SCAN+rVV10", "program": "dft"}, "notes": ["The remaining notes are on the crystal's structure and ground state.", "A partly filled 5f shell has several states in r²SCAN, and a calculation can end in one that is up to 0.1 eV per atom above the lowest, with another gap and another ranking of the magnetic orders. In our tests, r²SCAN's volumes for metals with moments on uranium ran from 4% too small to 7% too large.", "DFT can miss strong correlation in the 5f bands of uranium, so the real states at the Fermi level may be quite different.", "r²SCAN+rVV10 can give a metal moments that are too large, or that the real one lacks, and can choose the wrong order."], "caution": "The crystal's structure or ground state is in some doubt; see the notes after the results.", "structure": {"cell": {"a": 16.161, "b": 6.309, "c": 10.456, "beta": 128.88}, "sites": [["Ba", "4i", 0.1014, 0, 0.3057], ["U", "4i", 0.3604, 0, 0.2242], ["Te", "4i", 0.0988, 0, 0.6534], ["Te", "4i", 0.3882, 0, 0.552], ["Te", "8j", 0.1422, 0.2493, 0.0426]], "relaxed_in": "r²SCAN+rVV10", "starting_structure": "a calculated one from the Materials Project"}, "ground_state": {"method": "r²SCAN+rVV10", "program": "dft", "energy_above_hull_meV_per_atom": 0, "magnetic_order": "ferromagnetic", "kind_of_order_is_decided_in_this_method": false}, "notes_on_the_results": {"notes": ["It was stopped before it finished.", "The remaining notes are on the crystal's structure and ground state.", "The ground state's moments on uranium are the spins alone, without the orbital moments that spin–orbit coupling brings. The real moments on uranium, and their order, may be quite different, and in many such metals they vanish.", "The magnetic order is undecided, since the lowest states are too close to rank with confidence.", "Spin–orbit coupling takes the ground state's density of states at the Fermi level from 0.44 to 0.23 per eV per atom."]}, "run_times": {"this_calculation": ["r²SCAN+rVV10 single point, with its SCF unconverged, 100 runs (spin-polarised): from 19 min (12 atoms, 192 k-points) to 80 min (24 atoms, 96 k-points) on 16 vCPUs (AMD EPYC), summing to 95 h.", "r²SCAN+rVV10 single point (12 atoms, 192 k-points, spin-polarised): 20 min on 16 vCPUs (AMD EPYC).", "r²SCAN+rVV10 single point, 9 runs (12 atoms, 192 k-points, spin-polarised): 12 to 28 min each on 32 vCPUs (AMD EPYC), summing to 2.7 h.", "Together these used 1614 vCPU-hours."]}}